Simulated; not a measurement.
{"formula": "Ag2SnF7", "space_group": "C2/c", "property": "effective masses", "method": {"name": "r²SCAN without spin–orbit coupling or phonons, as the bare bands' conductivity masses, averaged over each edge's carriers at 300 K", "program": "The DFT code and BoltzTraP2 26.3.1", "known_error": "We have no test on magnets or on bands as narrow as its electrons' and holes', whose masses depend strongly on the functional, and whose real carriers often hop as small polarons."}, "notes": ["A carrier's mass is the harmonic mean over directions.", "The distance to the next band is the least at one k-point, among the states within 0.1 eV of the edge.", "A density-of-states mass is that of one band with both spins which would hold as many carriers.", "The moments are held in their order, which a real crystal may have lost at 300 K. Another order, even of nearly the same energy, can halve or double a heavy mass.", "Coordinates of k are in the reciprocal axes of the conventional cell.", "The remaining notes are on the crystal's structure and ground state.", "r²SCAN can choose the wrong magnetic order, or give one to a crystal that really has none."], "caution": "Some of these results are doubtful; see the notes after them.", "structure": {"cell": {"a": 11.772, "b": 6.48, "c": 8.548, "beta": 124.18}, "sites": [["Ag", "8f", 0.1929, 0.0708, 0.2923], ["Sn", "4e", 0, 0.6336, 0.25], ["F", "4e", 0, 0.9729, 0.25], ["F", "8f", 0.1423, 0.2989, 0.0184], ["F", "8f", 0.1311, 0.3923, 0.3306], ["F", "8f", 0.1192, 0.2778, 0.6569]], "relaxed_in": "r²SCAN", "starting_structure": "a calculated one from the Alexandria database"}, "values": {"electron_mass_mₑ": 7.4, "electron_masses_by_direction_mₑ": {"at 9° from a": 3.8, "along b": 8.4, "at 9° from the normal to the ab plane": 46}, "electron_density_of_states_mass_mₑ": 6.1, "effective_density_of_conduction_states_at_300_K_per_cm3": 3.8e+20, "conduction_bottom_at": "Γ", "distance_to_the_next_conduction_band_of_its_spin_eV": 0.0, "distance_to_the_conduction_bottom_of_the_other_spin_eV": 2.11, "hole_mass_mₑ": 4.0, "hole_masses_by_direction_mₑ": {"at 14° from a": 1.7, "along b": 9.4, "at 14° from the normal to the ab plane": 23}, "hole_density_of_states_mass_mₑ": 6.6, "effective_density_of_valence_states_at_300_K_per_cm3": 4.3e+20, "valence_top_at": "near k = (0.76, 0, −0.38)", "distance_to_the_next_valence_band_of_its_spin_eV": 0.0, "distance_to_the_valence_top_of_the_other_spin_eV": 0.23}, "ground_state": {"method": "r²SCAN", "program": "dft", "energy_above_hull_meV_per_atom": 28, "magnetic_order": "ferromagnetic", "kind_of_order_is_decided_in_this_method": false}, "notes_on_the_results": {"notes": ["HSE06 puts the valence top near k = (1, 0.26, 0), so the holes' masses may differ from these.", "The gap of these bands, 0.37 eV, is well under HSE06's, 0.74, so their edges may be other states than the real ones, or have other shapes.", "The remaining notes are on the crystal's structure and ground state.", "The magnetic order is undecided, since the lowest states are too close to rank with confidence.", "The gap depends on the order: in r²SCAN and on the same k-points, another state, with opposed spins and no net moment, has a gap that is 0.06 eV wider.", "Without a U, the gap in r²SCAN of a compound with moments on an open d shell can be several times too narrow."]}, "run_times": {"this_property": ["r²SCAN single point with band energies, 6 runs (20 atoms, 192 k-points, spin-polarised): from 21 s (bands at 2 k-points) to 67 s (bands at 261 k-points) on 16 vCPUs (AMD EPYC), summing to 4.7 min.", "BoltzTraP2, band interpolation and Boltzmann transport (20 atoms, 6 bands, 569 irreducible k-points): 5 s on 4 vCPUs (Intel Xeon).", "Together these used 75 vCPU-minutes."]}}